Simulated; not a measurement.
{"formula": "Pd7AgAu4", "space_group": "P-1", "property": "magnetic ground state among collinear orders", "method": {"name": "r²SCAN", "program": "dft", "known_error": "On metals with no moment on V to Ni or in an f shell in our tests, it told rightly whether a magnet has a net moment or is an antiferromagnet in 4 of 7, gave moments to 7 of 18 that have no magnetic order, and made weak magnets' moments several times too large. Its competing phases and elements may have used any of our builds. Put on one zero, their energies agreed within 0.13 meV per atom in nine of ten, but about one magnetic run in fifty ended in another state."}, "notes": ["The moments are spins alone, and a site's is that within a sphere whose radius is about 0.4 of its atom's shortest bond.", "A label such as Pd1 counts that element's sites, in the structure's order.", "The values with spin–orbit coupling rest on a further run, with no atom moved and the spins started along c. All the others leave it out.", "This is the lowest state found from 11 collinear starts."], "caution": "Some of these results are doubtful; see the notes after them.", "structure": {"cell": {"a": 4.907, "b": 5.627, "c": 7.462, "alpha": 100.71, "beta": 108.67, "gamma": 90.16}, "sites": [["Pd", "1a", 0, 0, 0], ["Pd", "2i", 0.1684, 0.4168, 0.6681], ["Pd", "2i", 0.3325, 0.8328, 0.3313], ["Pd", "2i", 0.4996, 0.7502, 0.0013], ["Ag", "1c", 0, 0.5, 0], ["Au", "2i", 0.169, 0.9196, 0.6694], ["Au", "2i", 0.3325, 0.3338, 0.3318]], "relaxed_in": "r²SCAN", "starting_structure": "a calculated one from the Alexandria database"}, "values": {"magnetic_order": "ferromagnetic", "kind_of_order_is_decided_in_this_method": false, "net_moment_μB_per_formula_unit": 0.39, "magnetisation_T": 0.024, "site_moments_μB": {"Pd1": 0.06, "Pd2": 0.04, "Pd3": 0.04, "Pd4": 0.09}, "spin_polarisation_at_fermi_level_percent": -20, "with_spin_orbit": {"net_spin_moment_μB_per_formula_unit": 0.0}, "without_it_on_the_same_k_points": {"net_spin_moment_μB_per_formula_unit": 0.26}}, "ground_state": {"method": "r²SCAN", "program": "dft", "energy_above_hull_meV_per_atom": 10}, "notes_on_the_results": {"notes": ["Its moments are too faint for the states to be ranked, so the kind of order isn't decided.", "The polarisation is averaged over about 0.1 eV, and is negative since it favours the minority spin.", "DFT often gives a metal weak moments that the real one lacks, so this one's may not be real.", "Its states at the Fermi level have no value with spin–orbit coupling, since the ground state and the further runs with it and without it don't all have the same net moment, which may or may not be the coupling's doing.", "The moments vanish in a run with spin–orbit coupling, so the magnetic order that is given may exist only without it."]}}